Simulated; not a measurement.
{"formula": "YB3O6", "space_group": "Ibam", "property": "refractive index and optical absorption", "method": {"name": "r²SCAN by independent particles, moved to HSE06's gap, without excitons, local fields, phonons or spin–orbit coupling", "program": "dft", "known_error": "In our tests on 54 crystals with direct gaps over 1.2 eV, it missed the refractive index measured below the gap by 3% on average, while Abbe numbers were about a quarter too high, and absorption near the edge was often only half the measured."}, "notes": ["The onsets share the error of HSE06's gap. In our tests on 19 crystals other than halides to which it gave over 6 eV, HSE06 missed the measured gap, mostly an edge of absorption, by 0.65 eV on average, and was usually too narrow.", "Coordinates of k are in the reciprocal axes of the conventional cell.", "The remaining notes are on the crystal's structure and ground state.", "The gap in r²SCAN is typically 20 to 30% too narrow, by our tests."], "values": {"refractive_index_at_long_wavelengths": 1.7, "electronic_permittivity": 2.91, "refractive_index_at_589_nm": 1.72, "refractive_index_at_589_nm_by_polarisation": {"along a": 1.7, "along b": 1.72, "along c": 1.73}, "birefringence_at_long_wavelengths": 0.033, "birefringence_at_589_nm": 0.033, "abbe_number": 75, "onset_of_direct_absorption_at_1_per_μm_eV": 7.64, "onset_above_band_gap_eV": 0.71, "onset_of_direct_absorption_at_10_per_μm_eV": 7.9, "direct_absorption_at_589_nm_per_μm": 0, "efficiency_of_an_ideal_solar_cell_0.5_μm_thick_by_direct_absorption_percent": 0.0}, "structure": {"cell": {"a": 6.062, "b": 8.327, "c": 7.759}, "sites": [["Y", "4a", 0, 0, 0.25], ["B", "4b", 0.5, 0, 0.25], ["B", "8j", 0.1199, 0.3142, 0], ["O", "8j", 0.0664, 0.1588, 0], ["O", "16k", 0.1529, 0.3997, 0.1519]], "relaxed_in": "r²SCAN", "starting_structure": "a calculated one from the Materials Project"}, "ground_state": {"method": "r²SCAN", "program": "dft", "energy_above_hull_meV_per_atom": 0, "magnetic_order": "none"}, "notes_on_the_results": {"notes": ["Every transition is moved up by 1.33 eV, which makes the least direct gap 7.20 eV, as in HSE06. The band gap in HSE06 is 6.93 eV, and without phonons nothing is absorbed between the two.", "The transition across r²SCAN's least direct gap, at a point near k = (0, 0.83, 0), is forbidden or nearly so: its Kane energy 2|p|²/m is under 0.01 eV. The first transition at that point whose mean Kane energy is 1 eV or more lies 2.29 eV higher.", "Direct absorption that is under 1 per μm, but can still matter in a thick piece, begins at the least direct gap of 7.20 eV.", "Some polarisation reaches 1 per μm at 7.50 eV, and at 7.94 eV all of them do, a spread of 0.44 eV. By axis, it is first reached at 7.83 eV along a, 7.94 eV along b and 7.50 eV along c.", "Up to 14 eV, the mean ε₂, smoothed by 0.1 eV, has peaks of 3.8 at 9.8 eV, 3.9 at 10.7 eV, 3.4 at 11.8 eV and 2.7 at 13.4 eV.", "The remaining notes are on the crystal's structure and ground state.", "The crystal's relaxation began in space group C2/c with 20 atoms in the primitive cell, and ended within 0.03 Å of the higher symmetry of space group Ibam."]}, "run_times": {"this_property": ["HSE06 single point with band energies (20 atoms, 3×3×3 k-mesh, bands at 4 k-points): 16 s on 16 vCPUs (Intel Xeon).", "r²SCAN single point with independent-particle optics, 2 runs (20 atoms, 100 k-points): 20 s (1 k-point for the optics, 46 empty bands) and 6.8 min (62 empty bands, k·p interpolation between the k-points) on 4 vCPUs (AMD EPYC).", "Together these used 33 vCPU-minutes."]}}